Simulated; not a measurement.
{"formula": "Sr2PtZrO6", "space_group": "Fm-3m", "property": "orbital make-up of the electronic states", "method": {"name": "r²SCAN, with Löwdin's projections of the states", "program": "our DFT code", "known_error": "In our tests on 61 crystals, our DFT code and VASP agreed within 0.05 eV on a centre and 1 point on a share nine times in ten, but another choice of orbitals often changes a share by 10 to 60% of itself, and typically moves a centre by 0.1 eV, or by 0.3 for an early metal's d and 0.7 for a metal's p."}, "notes": ["Our DFT code projects the states on free atoms' orbitals, made orthogonal by Löwdin's method, and our own script averages over energy, so counts and shares are approximate.", "A shell's centre is the mean energy of the middle 80% of its filled states, over all its element's atoms, and its marks are the means around their 10% and 90% points. Its count includes its share of the bonds, so a formally empty shell has one too.", "What a shell has below the lowest energy that is counted, as in the 2s bands of N, O and F, is left out, so its count can be short.", "Energies are from the valence-band top, and states are counted down to −12 eV. A shell may have gaps between its marks, so its centre is a mean and needn't be a level. Weight in a distant band can pull a mark far out, and the centre too.", "The shares of the highest filled and the lowest empty state are means over any states that are degenerate with them. Those within 0.3 eV can differ, since a flatter band nearby can outweigh that state.", "The rest of the states lies in shells that aren't named, such as most elements' outer s, or in no orbital, as between the atoms. Most metals' empty p shells aren't projected on, so their neighbours' counts and shares take in part of that weight.", "The empty d shell of Sr is projected on for the shares, and not for the counts.", "The d shell of Sr is wide enough to take in part of the neighbours' states, so its weight in the filled states can be too high.", "These states are calculated without spin–orbit coupling, which would split Pt 5d.", "The remaining notes are on the crystal's structure and ground state.", "In our tests on compounds of Rh, Ir, Pd, Pt or Au with oxygen or a halogen, the gap in r²SCAN was typically 30 to 50% narrower than HSE06's, which may itself be too wide.", "With spin–orbit coupling a gap in r²SCAN is usually too narrow, so it needn't be nearer the real one than the gap without."], "values": {"filled_shells": {"Pt 5d": {"electrons_per_atom": 7.5, "centre_eV": -4.03, "lower_mark_eV": -6.5, "upper_mark_eV": -0.4}, "Zr 4d": {"electrons_per_atom": 2.0, "centre_eV": -4.18, "lower_mark_eV": -6.6, "upper_mark_eV": -2.0}, "O 2p": {"electrons_per_atom": 5.1, "centre_eV": -3.25, "lower_mark_eV": -6.0, "upper_mark_eV": -1.1}}, "shares_within_0.3_eV_of_the_valence_band_top_percent": {"O 2p": 55, "Pt 5d": 41, "Sr 4d": 3, "the rest": 1}, "shares_within_0.3_eV_of_the_conduction_band_bottom_percent": {"Pt 5d": 48, "O 2p": 23, "Zr 4d": 16, "the rest": 14}, "shares_of_the_highest_filled_state_percent": {"O 2p": 56, "Pt 5d": 41, "Sr 4d": 2, "the rest": 1}, "shares_of_the_lowest_empty_state_percent": {"Pt 5d": 49, "O 2p": 19, "Zr 4d": 18, "Sr 4d": 1, "the rest": 14}}, "structure": {"cell": {"a": 8.078}, "sites": [["Sr", "8c", 0.25, 0.25, 0.25], ["Pt", "4a", 0, 0, 0], ["Zr", "4b", 0.5, 0.5, 0.5], ["O", "24e", 0.246, 0, 0]], "relaxed_in": "r²SCAN", "starting_structure": "a calculated one from the Alexandria database"}, "ground_state": {"method": "r²SCAN", "program": "our DFT code", "energy_above_hull_meV_per_atom": 0, "magnetic_order": "none"}, "run_times": {"this_property": ["Our DFT code, r²SCAN single point with density of states, 2 runs (10 atoms, 6×6×6 k-mesh, 12×12×12 k-mesh for the density of states): 6 s each on 16 vCPUs (AMD EPYC).", "Of these, the runs added for the analysis of the shells (methods run: r²SCAN) used 96 vCPU-seconds.", "Of these, the runs added for the analysis of the band edges (methods run: r²SCAN) used 96 vCPU-seconds.", "A calculation may also rest on runs that weren't added for it."]}}